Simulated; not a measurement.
{"formula": "Ba2NH", "space_group": "R-3m", "property": "phonon spectrum", "method": {"name": "harmonic phonons by finite displacements in r²SCAN", "program": "The DFT code for the forces and phonopy 4.13 for the interpolation, with our own scripts for the force constants and sums", "known_error": "In our tests of r²SCAN on insulators without moments, the highest optical frequency at Γ, without any longitudinal shift, was typically 1.3% from the measured one (91 crystals) and the entropy at 298 K 1.2% (62), with nine in ten within about 6 and 4%, but one soft polar mode was 30% too low."}, "notes": ["The force constants are from frozen waves at 8 distinct wavevectors, on a superlattice that is at least 16 Å across.", "The LO–TO splitting is from Born charges and ε∞ found by perturbation theory with r²SCAN.", "The optical frequencies at Γ are without the shift of the longitudinal modes.", "The sums over the modes are given whether or not the crystal survives to each temperature, and leave out anharmonicity and thermal expansion.", "An instability between the calculated wavevectors could be missed, as could a weak one to a uniform strain.", "The Debye temperature is that of a Debye spectrum with the same mean frequency, and can lie far from the usual one, which rests on the sound waves.", "The dispersion's lines are in the reciprocal axes of the conventional cell, and run from Γ up to the wave that doubles the primitive cell. A point with * is interpolated, which is least sure for the lowest branches, and can make a real mode imaginary. At ζ = 0 the longitudinal modes have their shift for that direction.", "Wavevectors q are in the reciprocal axes of the conventional cell.", "The remaining notes are on the crystal's structure and ground state.", "A real form can lie above another if it is made at high pressure or temperature. DFT can also misrank two forms, as r²SCAN puts rutile above anatase, and hcp Co above bcc.", "The gap in r²SCAN is typically 20 to 30% too narrow, by our tests."], "values": {"has_imaginary_modes": false, "highest_frequency_cm-1": 802, "optical_frequencies_at_gamma_cm-1": [61, 61, 101, 101, 145, 306, 467, 467, 670], "highest_longitudinal_frequency_at_gamma_cm-1": 800, "frequencies_at_zone_boundary_cm-1": {"q = (0, 0, 3/2)": [22, 22, 55, 60, 60, 134, 146, 146, 424, 463, 463, 802], "q = (0, 1/2, 1)": [52, 67, 70, 75, 118, 121, 135, 158, 302, 487, 601, 629], "q = (1/2, 0, 1/2)": [55, 70, 82, 85, 116, 128, 146, 159, 368, 485, 601, 629]}, "dispersion_cm-1": {"(ζ, 0, 0)": {"ζ = 0": [0, 0, 0, 61, 61, 101, 145, 306, 320, 467, 611, 670], "ζ = 3/8*": [50, 59, 70, 92, 114, 124, 143, 200, 344, 480, 608, 630], "ζ = 3/4": [40, 43, 66, 77, 96, 125, 126, 268, 288, 474, 566, 657], "ζ = 9/8*": [29, 40, 46, 62, 76, 133, 141, 209, 358, 461, 536, 743], "ζ = 3/2": [52, 67, 70, 75, 118, 121, 135, 158, 302, 487, 601, 629]}, "(ζ, ζ, 0)": {"ζ = 0": [0, 0, 0, 61, 61, 101, 145, 306, 320, 467, 611, 670], "ζ = 1/6*": [43, 49, 68, 87, 95, 128, 144, 268, 304, 487, 604, 636], "ζ = 1/4": [58, 71, 79, 103, 107, 120, 153, 231, 288, 515, 593, 612], "ζ = 1/3*": [68, 74, 78, 111, 112, 116, 149, 266, 268, 565, 566, 608], "ζ = 1/2": [52, 67, 70, 75, 118, 121, 135, 158, 302, 487, 601, 629]}, "(0, 0, ζ)": {"ζ = 0": [0, 0, 0, 61, 61, 101, 101, 145, 424, 467, 467, 800], "ζ = 3/8*": [11, 11, 20, 61, 61, 109, 109, 144, 424, 467, 467, 800], "ζ = 3/4*": [17, 17, 38, 60, 60, 125, 125, 140, 424, 465, 465, 801], "ζ = 9/8*": [21, 21, 50, 60, 60, 136, 140, 140, 424, 464, 464, 801], "ζ = 3/2": [22, 22, 55, 60, 60, 134, 146, 146, 424, 463, 463, 802]}}, "density_of_states": {"bin_width_cm-1": 50, "percent_of_modes": [7, 28, 21, 5, 4, 4, 6, 1, 0, 6, 3, 6, 8, 1, 0, 0, 0]}, "mean_frequency_cm-1": 241, "mean_frequency_by_element_cm-1": {"Ba": 84, "N": 235, "H": 561}, "debye_temperature_of_the_mean_frequency_K": 463, "widest_gap_cm-1": 36, "branch_groups": [{"branches": 9, "range_cm-1": [0, 424], "kinetic_energy_percent": {"Ba": 67, "N": 32}}, {"branches": 3, "range_cm-1": [460, 802], "kinetic_energy_percent": {"H": 96}}], "zero_point_energy_meV_per_atom": 44.9, "vibrational_free_energy_meV_per_atom": {"50 K": 44, "100 K": 39, "200 K": 18, "298 K": -11, "600 K": -142, "1000 K": -373}, "vibrational_entropy_J_per_K_mol_atoms": {"50 K": 5.7, "100 K": 13.7, "200 K": 25.0, "298 K": 33.1, "600 K": 49.0, "1000 K": 61.4}, "isochoric_heat_capacity_J_per_K_mol_atoms": {"50 K": 8.8, "100 K": 14.0, "200 K": 18.8, "298 K": 21.3, "600 K": 23.8, "1000 K": 24.5}, "isochoric_specific_heat_at_298_K_J_per_g_K": 0.294, "mean_on_site_force_constant_N_per_m": {"Ba": 70, "N": 55, "H": 19}, "rms_displacement_along_one_axis_at_298_K_Å": {"Ba": 0.117, "N": 0.14, "H": 0.2}, "rms_displacement_along_one_axis_at_0_K_Å": {"Ba": 0.042, "N": 0.079, "H": 0.176}, "rms_displacement_by_axis_at_298_K_Å": {"Ba": {"c": 0.112, "perpendicular to c": 0.119}, "N": {"c": 0.152, "perpendicular to c": 0.134}, "H": {"c": 0.185, "perpendicular to c": 0.207}}}, "structure": {"cell": {"a": 4.008, "c": 20.714}, "sites": [["Ba", "6c", 0, 0, 0.2609], ["N", "3a", 0, 0, 0], ["H", "3b", 0, 0, 0.5]], "relaxed_in": "r²SCAN", "starting_structure": "a measured one from the Crystallography Open Database"}, "ground_state": {"method": "r²SCAN", "program": "dft", "energy_above_hull_meV_per_atom": 13, "magnetic_order": "none"}, "notes_on_the_results": {"notes": ["The zone's boundary is listed only where a wave doubles the cell. The softest mode there has 99% of its kinetic energy on Ba, and moves the atoms mostly perpendicular to c. Ba moves furthest.", "The remaining notes are on the crystal's structure and ground state.", "The crystal lies 13 meV per atom above another structure of this formula, one from OQMD in space group P-3m1."]}, "run_times": {"this_property": ["r²SCAN single point, 19 runs: from 6 s (4 atoms, 256 k-points) to 21 s (8 atoms, 128 k-points) on 4 vCPUs (AMD EPYC), summing to 5.2 min.", "r²SCAN single point, 15 runs (16 atoms, 64 k-points): 7 to 14 s each on 16 vCPUs (AMD EPYC), summing to 2.9 min.", "r²SCAN DFPT permittivity and Born charges with their ground state (4 atoms, 196 k-points, further k-points of its own for the field's response): 17 s on 4 vCPUs (AMD EPYC).", "phonopy, phonon spectrum and thermal properties from given force constants (4 atoms): 2 s on 4 vCPUs (AMD EPYC).", "phonopy, phonon density of states from given force constants (4 atoms): 2 s on 4 vCPUs (AMD EPYC).", "phonopy, phonon dispersion from given force constants (4 atoms): 2 s on 4 vCPUs (AMD EPYC).", "Together these used 68 vCPU-minutes."]}}